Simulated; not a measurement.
{"formula": "TiMo3Ga2C2", "space_group": "P3m1", "property": "orbital make-up of the electronic states", "method": {"name": "r²SCAN, with Löwdin's projections of the states", "program": "our DFT code", "known_error": "In our tests on 61 crystals, our DFT code and VASP agreed within 0.05 eV on a centre and 1 point on a share nine times in ten, but another choice of orbitals often changes a share by 10 to 60% of itself, and typically moves a centre by 0.1 eV, or by 0.3 for an early metal's d and 0.7 for a metal's p."}, "notes": ["Our DFT code projects the states on free atoms' orbitals, made orthogonal by Löwdin's method, and our own script averages over energy, so counts and shares are approximate.", "A shell's centre is the mean energy of the middle 80% of its filled states, over all its element's atoms, and its marks are the means around their 10% and 90% points. Its count includes its share of the bonds, so a formally empty shell has one too.", "Energies are from the Fermi level, and states are counted down to −17 eV. A shell may have gaps between its marks, so its centre is a mean and needn't be a level. Weight in a distant band can pull a mark far out, and the centre too.", "Densities of states are of both spins, and are converged to about 5%, except beside narrow peaks and in dips. Those at the Fermi level are averaged over about 0.1 eV, so beside a steep edge they take in its tail.", "The rest of the states lies in shells that aren't named, such as most elements' outer s, or in no orbital, as between the atoms. Most metals' empty p shells aren't projected on, so their neighbours' counts and shares take in part of that weight."], "structure": {"cell": {"a": 3.052, "c": 13.115}, "sites": [["Ti", "1a", 0, 0, 0], ["Mo", "1a", 0, 0, 0.3251], ["Mo", "1b", "1/3", "2/3", 0.5036], ["Mo", "1b", "1/3", "2/3", 0.8238], ["Ga", "1a", 0, 0, 0.663], ["Ga", "1b", "1/3", "2/3", 0.1643], ["C", "1c", "2/3", "1/3", 0.4139], ["C", "1c", "2/3", "1/3", 0.9136]], "relaxed_in": "r²SCAN", "starting_structure": "a calculated one from the Open Quantum Materials Database"}, "values": {"filled_shells": {"Ti 3d": {"electrons_per_atom": 2.9, "centre_eV": -2.77, "lower_mark_eV": -7.0, "upper_mark_eV": -0.5}, "Mo 4d": {"electrons_per_atom": 5.2, "centre_eV": -3.48, "lower_mark_eV": -7.8, "upper_mark_eV": -0.6}, "Ga 4s": {"electrons_per_atom": 1.1, "centre_eV": -6.75, "lower_mark_eV": -9.3, "upper_mark_eV": -3.6}, "Ga 4p": {"electrons_per_atom": 2.1, "centre_eV": -3.45, "lower_mark_eV": -7.9, "upper_mark_eV": -1.3}, "C 2p": {"electrons_per_atom": 3.1, "centre_eV": -5.23, "lower_mark_eV": -6.8, "upper_mark_eV": -3.2}}, "states_at_the_fermi_level_per_eV_per_atom": 0.42, "mean_states_per_eV_per_atom_in_ranges_from_the_fermi_level": {"−1.5 to 0 eV": 0.4, "−0.3 to 0 eV": 0.41, "0 to 0.3 eV": 0.45, "0 to 1.5 eV": 0.7}, "shares_at_the_fermi_level_percent": {"Mo 4d": 64, "Ti 3d": 14, "Ga 4p": 9, "C 2p": 6, "Ga 4s": 4, "the rest": 3}, "states_at_the_fermi_level_per_eV_per_atom_of_its_element": {"Ti 3d": 0.49, "Mo 4d": 0.73, "Ga 4s": 0.064, "Ga 4p": 0.15, "C 2p": 0.097}}, "ground_state": {"method": "r²SCAN", "program": "our DFT code", "energy_above_hull_meV_per_atom": 69, "magnetic_order": "none"}, "notes_on_the_results": {"notes": ["Within 1.5 eV of the Fermi level the density of states, per eV and atom and averaged over about 0.1 eV, is highest (0.96) at +1.15 eV. Within 1.5 eV of the Fermi level it is lowest (0.24) at −1.15 eV."]}, "run_times": {"this_property": ["Our DFT code, r²SCAN single point with density of states (8 atoms, 507 k-points, 3,125-point k-mesh for the density of states): 23 s on 16 vCPUs (Intel Xeon)."]}}